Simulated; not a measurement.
{"formula": "Y7Zn3", "space_group": "Amm2", "property": "orbital make-up of the electronic states", "method": {"name": "r²SCAN, with Löwdin's projections of the states", "program": "our DFT code", "known_error": "In our tests on 61 crystals, our DFT code and VASP agreed within 0.05 eV on a centre and 1 point on a share nine times in ten, but another choice of orbitals often changes a share by 10 to 60% of itself, and typically moves a centre by 0.1 eV, or by 0.3 for an early metal's d and 0.7 for a metal's p."}, "notes": ["Our DFT code projects the states on free atoms' orbitals, made orthogonal by Löwdin's method, and our own script averages over energy, so counts and shares are approximate.", "A shell's centre is the mean energy of the middle 80% of its filled states, over all its element's atoms, and its marks are the means around their 10% and 90% points. Its count includes its share of the bonds, so a formally empty shell has one too.", "In our tests against measurement (in arXiv:1505.05245 and arXiv:2007.11150), r²SCAN put the d states of Zn and Cd 1.6 to 3.2 eV too high.", "Energies are from the Fermi level, and states are counted down to −17 eV. A shell may have gaps between its marks, so its centre is a mean and needn't be a level. Weight in a distant band can pull a mark far out, and the centre too.", "Densities of states are of both spins, and are converged to about 5%, except beside narrow peaks and in dips. Those at the Fermi level are averaged over about 0.1 eV, so beside a steep edge they take in its tail.", "The rest of the states lies in shells that aren't named, such as most elements' outer s, or in no orbital, as between the atoms. Most metals' empty p shells aren't projected on, so their neighbours' counts and shares take in part of that weight.", "The d shell of Y is wide enough to take in part of the neighbours' states, so its weight in the filled states and at the Fermi level can be too high."], "caution": "The crystal's structure or ground state is in some doubt; see the notes after the results.", "structure": {"cell": {"a": 5.228, "b": 3.652, "c": 27.975}, "sites": [["Y", "2a", 0, 0, 0], ["Y", "2a", 0, 0, 0.1715], ["Y", "2a", 0, 0, 0.3836], ["Y", "2a", 0, 0, 0.785], ["Y", "2b", 0.5, 0, 0.0811], ["Y", "2b", 0.5, 0, 0.2592], ["Y", "2b", 0.5, 0, 0.4615], ["Zn", "2a", 0, 0, 0.5842], ["Zn", "2b", 0.5, 0, 0.6725], ["Zn", "2b", 0.5, 0, 0.8544]], "relaxed_in": "r²SCAN", "starting_structure": "a calculated one from the Alexandria database"}, "values": {"filled_shells": {"Y 4d": {"electrons_per_atom": 2.3, "centre_eV": -1.13, "lower_mark_eV": -3.3, "upper_mark_eV": -0.2}, "Zn 3d": {"electrons_per_atom": 9.9, "centre_eV": -7.02, "lower_mark_eV": -7.2, "upper_mark_eV": -6.9}}, "states_at_the_fermi_level_per_eV_per_atom": 1.03, "mean_states_per_eV_per_atom_in_ranges_from_the_fermi_level": {"−1.5 to 0 eV": 0.95, "−0.3 to 0 eV": 1.09, "0 to 0.3 eV": 0.9, "0 to 1.5 eV": 0.92}, "shares_at_the_fermi_level_percent": {"Y 4d": 82, "Zn 3d": 1, "the rest": 18}, "states_at_the_fermi_level_per_eV_per_atom_of_its_element": {"Y 4d": 1.2, "Zn 3d": 0.019}}, "ground_state": {"method": "r²SCAN", "program": "our DFT code", "energy_above_hull_meV_per_atom": 117, "magnetic_order": "antiferromagnetic", "kind_of_order_is_decided_in_this_method": false}, "notes_on_the_results": {"notes": ["Within 1.5 eV of the Fermi level the density of states, per eV and atom and averaged over about 0.1 eV, is highest (1.17) at the upper end of that range. Within 1.5 eV of the Fermi level it is lowest (0.76) at +1.00 eV.", "The remaining notes are on the crystal's structure and ground state.", "The magnetic order is undecided, since the lowest states are too close to rank with confidence. DFT often gives a metal weak moments that the real one lacks, so this one's may not be real."]}, "run_times": {"this_property": ["Our DFT code, r²SCAN single point with density of states (20 atoms, 10×10×10 k-mesh, 18×18×18 k-mesh for the density of states, spin-polarised): 30 min on 16 vCPUs (Intel Xeon)."]}}